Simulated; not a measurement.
{"formula": "LaIrGeSi", "space_group": "Cmcm", "property": "relaxed structure and formation energy", "method": {"name": "r²SCAN", "program": "dft", "known_error": "On alloys and other crystals with few anions or none in our tests, it missed measured formation enthalpies by 0.05 eV per atom and volumes by 1.5% on average. Its competing phases and elements may have used one too. Put on one zero, their energies agreed within 0.13 meV per atom in nine of ten, but about one magnetic run in fifty ended in another state."}, "notes": ["A learned potential took the relaxation's first steps, and DFT finished it. No distortion of lower symmetry was looked for, except any that an order of spins or orbitals brings, so the crystal may be unstable against one.", "The values with spin–orbit coupling rest on a further run, with no atom moved. All the others leave it out.", "The hull is built from a list of measured and predicted phases of these elements, in the same method. Most of those were relaxed by a learned potential and then loosely by DFT, which in a few left the potential's cell as it was.", "In our tests the cohesive energies of 22 transition metals missed by 0.4 eV per atom on average, and a compound carries its elements' errors in proportion.", "The states at the Fermi level are averaged over about 0.1 eV.", "The formation energy is relative to double hcp La, fcc Ir, diamond Ge and diamond Si.", "Our list of phases has no other structure of this formula, so none was compared."], "values": {"formation_energy_eV_per_atom": -1.012, "energy_above_hull_meV_per_atom": 0, "cohesive_energy_eV_per_atom": 5.91, "band_gap_eV": 0.0, "states_at_fermi_level_per_eV_per_atom": 0.45, "unenhanced_sommerfeld_coefficient_mJ_per_K2_per_mol_of_atoms": 1.07, "density_g_per_cm3": 8.93, "volume_Å3_per_atom": 20.08, "magnetic_order": "none", "formation_energy_with_spin_orbit_eV_per_atom": -1.007, "band_gap_with_spin_orbit_eV": 0.0, "states_at_fermi_level_with_spin_orbit_per_eV_per_atom": 0.48, "dimensions_of_bonding": 3, "is_polar": false, "nearest_neighbours_Å": {"Ir–Ge": 2.44, "Ir–Si": 2.44, "La–Si": 3.24}, "neighbours": {"La": "4 Si (2 at 3.24 and 2 at 3.25 Å), 6 Ge (4 at 3.27 and 2 at 3.39 Å) and 4 Ir at 3.30 Å", "Ir": "4 Si (2 at 2.44 and 2 at 2.46 Å), 1 Ge at 2.44 Å and 4 La at 3.30 Å", "Ge": "1 Ir at 2.44 Å, 2 Ge at 2.59 Å and 6 La (4 at 3.27 and 2 at 3.39 Å)", "Si": "4 Ir (2 at 2.44 and 2 at 2.46 Å), 4 Si at 3.05 Å and 4 La (2 at 3.24 and 2 at 3.25 Å)"}, "shortest_distances_of_other_pairs_Å": {"Ir–Ir": 3.83}, "lowest_mixture_of_other_formulas": [{"formula": "LaIr2Si2", "space_group": "I4/mmm", "share_of_atoms": 0.476, "formation_energy_eV_per_atom": -1.125, "structure_is_from": "the Materials Project"}, {"formula": "La3Ge5", "space_group": "Fdd2", "share_of_atoms": 0.286, "formation_energy_eV_per_atom": -0.855, "structure_is_from": "the Materials Project"}, {"formula": "LaIrGe3", "space_group": "I4mm", "share_of_atoms": 0.119, "formation_energy_eV_per_atom": -0.774, "structure_is_from": "the Materials Project"}, {"formula": "La2Ir3Si5", "space_group": "Ibam", "share_of_atoms": 0.119, "formation_energy_eV_per_atom": -1.018, "structure_is_by_analogy": true}], "energy_above_that_mixture_meV_per_atom": -19}, "structure": {"cell": {"a": 4.335, "b": 17.271, "c": 4.291}, "sites": [["La", "4c", 0, 0.1094, 0.25], ["Ir", "4c", 0, 0.317, 0.25], ["Ge", "4c", 0, 0.4582, 0.25], ["Si", "4c", 0, 0.7499, 0.25]], "relaxed_in": "r²SCAN", "before_relaxation": {"source": "a guess, made by putting other elements into another crystal's structure, and relaxing or resizing it with learned potentials", "space_group": "Cmcm", "cell": {"a": 4.349, "b": 17.173, "c": 4.326}, "sites": [["La", "4c", 0, 0.1075, 0.25], ["Ir", "4c", 0, 0.315, 0.25], ["Ge", "4c", 0, 0.457, 0.25], ["Si", "4c", 0, 0.7499, 0.25]]}}, "notes_on_the_results": {"notes": ["The relaxed crystal is itself among the listed phases, one built by analogy with a form of LaPtGeSi.", "No lower state came from starting with parallel or opposed spins."]}, "run_times": {"relaxation_and_ground_state": ["The learned potential PET-MAD, first guess at the structure, which DFT may not use (8 atoms): 18 s on 4 vCPUs (AMD EPYC).", "r²SCAN single point, 9 runs (8 atoms): from 12 s (196 k-points, light settings) to 31 s (196 k-points, spin-polarised, light settings) on 4 vCPUs (AMD EPYC), summing to 3.0 min.", "r²SCAN single point, 4 runs (16 atoms, spin-polarised, light settings): from 10 s to 15 s (both of those: 98 k-points) on 16 vCPUs (AMD EPYC), summing to 51 s.", "r²SCAN relaxation, 2 runs (8 atoms, 5 steps): 13 s (280 k-points) and 17 s (512 k-points) on 16 vCPUs (AMD EPYC).", "r²SCAN single point with band energies (8 atoms, 270 k-points, bands at 238 k-points): 10 s on 16 vCPUs (AMD EPYC).", "r²SCAN single point with density of states (8 atoms, 189 k-points, 1,512-point k-mesh for the density of states): 7 s on 16 vCPUs (AMD EPYC).", "r²SCAN+SOC single point with density of states (8 atoms, 189 k-points, 1,512-point k-mesh for the density of states): 34 s on 16 vCPUs (AMD EPYC).", "Together these used 48 vCPU-minutes."]}}